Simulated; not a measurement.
{"formula": "SrCaAuZn", "space_group": "Amm2", "property": "relaxed structure and formation energy", "method": {"name": "r²SCAN", "program": "our DFT code", "known_error": "On alloys and other crystals with few anions or none in our tests, it missed measured formation enthalpies by 0.05 eV per atom and volumes by 1.5% on average. Its competing phases and elements may have used any of our builds. Put on one zero, their energies agreed within 0.13 meV per atom in nine of ten, but about one magnetic run in fifty ended in another state."}, "notes": ["A learned potential took the relaxation's first steps, and DFT finished it. No distortion of lower symmetry was looked for, except any that an order of spins or orbitals brings, so the crystal may be unstable against one.", "The values with spin–orbit coupling rest on a further run, with no atom moved. All the others leave it out. In our tests on six compounds, our DFT code and VASP differed by 0.01 eV per atom on average in the coupling's effect on the formation energy.", "The hull is built from a list of measured and predicted phases of these elements, in the same method. Most of those were relaxed by a learned potential and then loosely by DFT, which in a few left the potential's cell as it was.", "In our tests the cohesive energies of 22 transition metals missed by 0.4 eV per atom on average, and a compound carries its elements' errors in proportion.", "The states at the Fermi level are averaged over about 0.1 eV.", "The formation energy is relative to fcc Sr (ferromagnetic in r²SCAN, unlike the real metal; the moments lower that metal by about 8 meV per Sr atom), fcc Ca, fcc Au and hcp Zn.", "Our list of phases has no other structure of this formula, so none was compared."], "values": {"formation_energy_eV_per_atom": -0.534, "energy_above_hull_meV_per_atom": 33, "cohesive_energy_eV_per_atom": 2.73, "band_gap_eV": 0.0, "states_at_fermi_level_per_eV_per_atom": 0.61, "unenhanced_sommerfeld_coefficient_mJ_per_K2_per_mol_of_atoms": 1.43, "density_g_per_cm3": 5.78, "volume_Å3_per_atom": 28.03, "magnetic_order": "none", "formation_energy_with_spin_orbit_eV_per_atom": -0.545, "band_gap_with_spin_orbit_eV": 0.0, "states_at_fermi_level_with_spin_orbit_per_eV_per_atom": 0.6, "dimensions_of_bonding": 3, "is_polar": true, "nearest_neighbours_Å": {"Au–Zn": 2.67, "Ca–Au": 3.15, "Sr–Zn": 3.27}, "neighbours": {"Sr": "3 Zn (2 at 3.27 and 1 at 3.30 Å), 4 Au at 3.28 Å and 6 Ca (2 at 3.96 and 4 at 3.98 Å)", "Ca": "3 Au (2 at 3.15 and 1 at 3.45 Å), 4 Zn at 3.24 Å and 6 Sr (2 at 3.96 and 4 at 3.98 Å)", "Au": "2 Zn at 2.67 Å (114° apart), 3 Ca (2 at 3.15 and 1 at 3.45 Å) and 4 Sr at 3.28 Å", "Zn": "2 Au at 2.67 Å (114° apart), 4 Ca at 3.24 Å and 3 Sr (2 at 3.27 and 1 at 3.30 Å)"}, "lowest_mixture_of_other_formulas": [{"formula": "CaZn2", "space_group": "Imma", "share_of_atoms": 0.375, "formation_energy_eV_per_atom": -0.318, "structure_is_from": "the Materials Project"}, {"formula": "Sr2Ca3Au4", "space_group": "P2_1/c", "share_of_atoms": 0.375, "formation_energy_eV_per_atom": -0.801, "structure_is_from": "Alexandria"}, {"formula": "Sr2Au", "space_group": "Pbca", "share_of_atoms": 0.25, "formation_energy_eV_per_atom": -0.59, "structure_is_by_analogy": true}], "energy_above_that_mixture_meV_per_atom": 33}, "structure": {"cell": {"a": 4.485, "b": 4.36, "c": 11.465}, "sites": [["Sr", "2a", 0, 0, 0], ["Ca", "2b", 0.5, 0, 0.2848], ["Au", "2b", 0.5, 0, 0.586], ["Zn", "2a", 0, 0, 0.7121]], "relaxed_in": "r²SCAN", "before_relaxation": {"source": "a calculated one from the Alexandria database", "space_group": "Amm2", "cell": {"a": 4.609, "b": 4.308, "c": 11.491}, "sites": [["Sr", "2a", 0, 0, 0], ["Ca", "2b", 0.5, 0, 0.2845], ["Au", "2b", 0.5, 0, 0.5833], ["Zn", "2a", 0, 0, 0.7139]]}}, "notes_on_the_results": {"notes": ["No lower state came from starting with parallel spins."]}, "run_times": {"relaxation_and_ground_state": ["The learned potential PET-MAD, first guess at the structure, which DFT may not use (4 atoms): 14 s on 4 vCPUs (AMD EPYC).", "Our DFT code, r²SCAN single point, 4 runs (4 atoms): from 10 s (270 k-points, light settings) to 17 s (270 k-points, spin-polarised, light settings) on 4 vCPUs (AMD EPYC), summing to 52 s.", "Our DFT code, r²SCAN relaxation (4 atoms, 420 k-points, 5 steps): 18 s on 4 vCPUs (AMD EPYC).", "Our DFT code, r²SCAN relaxation (4 atoms, 1,944 k-points, 6 steps): 33 s on 16 vCPUs (AMD EPYC).", "Our DFT code, r²SCAN single point with band energies (4 atoms, 420 k-points, bands at 318 k-points): 24 s on 4 vCPUs (AMD EPYC).", "Our DFT code, r²SCAN single point with density of states (4 atoms, 1,500 k-points): 34 s on 4 vCPUs (AMD EPYC).", "Our DFT code, r²SCAN+SOC single point with density of states (4 atoms, 1,500 k-points): 41 s on 16 vCPUs (AMD EPYC).", "Together these used 29 vCPU-minutes."]}}